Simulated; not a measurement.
{"formula": "K2ReF8", "space_group": "Pnma", "property": "orbital make-up of the electronic states", "method": {"name": "r²SCAN, with Löwdin's projections of the states", "program": "our DFT code", "known_error": "In our tests on 61 crystals, our DFT code and VASP agreed within 0.05 eV on a centre and 1 point on a share nine times in ten, but another choice of orbitals often changes a share by 10 to 60% of itself, and typically moves a centre by 0.1 eV, or by 0.3 for an early metal's d and 0.7 for a metal's p."}, "notes": ["Our DFT code projects the states on free atoms' orbitals, made orthogonal by Löwdin's method, and our own script averages over energy, so counts and shares are approximate.", "A shell's centre is the mean energy of the middle 80% of its filled states, over all its element's atoms, and its marks are the means around their 10% and 90% points. Its count includes its share of the bonds, so a formally empty shell has one too.", "What a shell has below the lowest energy that is counted, as in the 2s bands of N, O and F, is left out, so its count can be short.", "Energies are from the valence-band top, and states are counted down to −12 eV, or −17 for K 3p. A shell may have gaps between its marks, so its centre is a mean and needn't be a level. Weight in a distant band can pull a mark far out, and the centre too.", "The shares of the highest filled and the lowest empty state are means over any states that are degenerate with them. Those within 0.3 eV can differ, since a flatter band nearby can outweigh that state.", "The rest of the states lies in shells that aren't named, such as most elements' outer s, or in no orbital, as between the atoms. Most metals' empty p shells aren't projected on, so their neighbours' counts and shares take in part of that weight.", "These states are calculated without spin–orbit coupling, which would split Re 5d.", "The remaining notes are on the crystal's structure and ground state.", "The magnetic orders were compared without spin–orbit coupling, which is strong on Re, and can change which is lowest.", "r²SCAN can choose the wrong magnetic order, or give one to a crystal that really has none."], "caution": "The crystal's structure or ground state is in some doubt; see the notes after the results.", "values": {"filled_shells": {"K 3p": {"electrons_per_atom": 6.0, "centre_eV": -11.31, "lower_mark_eV": -11.4, "upper_mark_eV": -11.2}, "Re 5d": {"electrons_per_atom": 3.6, "centre_eV": -6.15, "lower_mark_eV": -7.1, "upper_mark_eV": -0.3}, "F 2p": {"electrons_per_atom": 5.5, "centre_eV": -4.08, "lower_mark_eV": -6.8, "upper_mark_eV": -2.5}}, "shares_within_0.3_eV_of_the_valence_band_top_percent": {"Re 5d": 60, "F 2p": 37, "the rest": 3}, "shares_within_0.3_eV_of_the_conduction_band_bottom_percent": {"Re 5d": 72, "F 2p": 25, "the rest": 3}, "shares_of_the_highest_filled_state_percent": {"Re 5d": 59, "F 2p": 38, "the rest": 3}, "shares_of_the_lowest_empty_state_percent": {"Re 5d": 72, "F 2p": 24, "the rest": 4}, "other_spins_edge_below_the_valence_band_top_eV": 2.14, "other_spins_edge_above_the_conduction_band_bottom_eV": 0.82, "top_and_bottom_have_opposite_spins": true}, "structure": {"cell": {"a": 8.622, "b": 5.846, "c": 12.44}, "sites": [["K", "4c", 0.0519, 0.25, 0.2103], ["K", "4c", 0.17, 0.25, 0.56], ["Re", "4c", 0.2148, 0.25, 0.8778], ["F", "4c", -0.0022, 0.25, 0.839], ["F", "4c", 0.2657, 0.25, 0.0309], ["F", "8d", 0.1047, 0.549, 0.3872], ["F", "8d", 0.1303, 0.5264, 0.9352], ["F", "8d", 0.2064, 0.0484, 0.7526]], "relaxed_in": "r²SCAN", "starting_structure": "a measured one from the Crystallography Open Database"}, "ground_state": {"method": "r²SCAN", "program": "our DFT code", "energy_above_hull_meV_per_atom": 0, "magnetic_order": "ferromagnetic", "kind_of_order_is_decided_in_this_method": false}, "notes_on_the_results": {"notes": ["The highest energy at which K 3p holds most of the states is −11.13 eV, and the next band begins 3.90 eV above that.", "The remaining notes are on the crystal's structure and ground state.", "The magnetic order is undecided, since the lowest states are too close to rank with confidence.", "The gap depends on the order: in r²SCAN and on the same k-points, another state, with opposed spins and no net moment, has a gap that is 0.07 eV wider.", "Without a U, the gap in r²SCAN of a compound with moments on an open d shell can be several times too narrow."]}, "run_times": {"this_property": ["Our DFT code, r²SCAN single point with density of states (44 atoms, 45 k-points, 350-point k-mesh for the density of states, spin-polarised): 2.5 min on 16 vCPUs (AMD EPYC)."]}}